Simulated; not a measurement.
{"material": "amorphous SiO₂/largely crystalline HfO₂ with an oxide layer of 75% Th and 25% Sr", "family": "dipole layers between amorphous silica and largely crystalline hafnia", "design": {"dopant": "Sr", "codopant": "Th", "share": 75}, "added_cations_1e14_per_cm2": {"Sr": 1.81, "Th": 5.44}, "method": "Learned potentials made this structure. NEP89 quenched the two films, and PET-MAD relaxed them, and then, with every mass set to 25 u, melted the middle of the stack at 5000 K, held it at 3200 K for 4.5 ps, cooled it to 1400 K in 9 ps and then to 100 K, and relaxed it. r²SCAN at 500 eV (PAW, Γ point, dipole correction) then relaxed it for up to 12 steps, towards 0.12 eV/Å. Atoms tagged 0 stayed where the potentials put them, and those tagged 2 moved as one body. The undoped stacks' and crystalline oxides' values were calculated beforehand in the DFT code, with the same PAW files. A threshold shift is the vacuum step of a blank, which is the same stack with a layer of HfO₂, less this stack's.", "check_against_measurements": "This method missed its check: for six elements, differences between mean shifts were 0.32 V off, where 0.25 was allowed and predicting no change gives 0.44. That supports a large change's direction, and not its size. The other quantities are unchecked. Measured with Sr alone, in other stacks: the most negative of five caps of unknown dose (Kirsch et al., Applied Physics Letters, 2008), whose shifts were 0.25 to 0.6 V in size (Sivasubramani et al., VLSI Symposium 2007). No measured shift was compared for Th.", "limits": "There is no silicon channel, gate metal or fixed charge, and the layer was put at the interface by hand. The potentials have no explicit long-range electrostatics. PET-MAD's energies favour large dipoles more than r²SCAN's do, so it probably exaggerates differences between layers. The slab's free faces can set its gap. The melt's height is fixed by an assumed volume for each oxide, which the added thickness mostly repeats.", "note": "This is one small glass. Its step scatters from glass to glass by 0.6 to 1.2 V, depending on the layer, so only the mean of many is a prediction. A state's shares are as the DFT code divides it among the atoms, and another division would give other shares.", "zero_of_the_shifts": "The blank only adds HfO₂ to HfO₂, which should shift nothing, yet its vacuum step lies 0.26 ± 0.05 V from that of the stack with no layer, for an unknown cause. So the zero of these shifts is unsure by about that much, and those from the blank were mostly more negative than the measured ones.", "threshold_shift_of_all_cells_V": {"mean": -0.555, "standard_error": 0.072, "cells": 128, "mean_from_the_stack_with_no_layer": -0.291}, "r2SCAN": {"vacuum_step_hafnia_less_silica_eV": -0.062, "slab_gap_eV": 3.531, "highest_filled_state_shares": {"Si": 0.0, "O": 0.94, "Hf": 0.06, "Th": 0.0, "Sr": 0.0}, "lowest_empty_state_shares": {"Si": 0.0, "O": 0.42, "Hf": 0.58, "Th": 0.0, "Sr": 0.0}, "threshold_shift_V": -1.098, "largest_force_left_eV_per_angstrom": 0.097, "dopants": {"Sr": {"effective_coordination_number": 6.25, "oxygen_bond_angstrom": 2.59, "share_of_its_oxygens_on_Si": 0.36, "share_of_its_oxygens_on_Hf": 0.64}, "Th": {"effective_coordination_number": 5.7, "oxygen_bond_angstrom": 2.335, "share_of_its_oxygens_on_Si": 0.31, "share_of_its_oxygens_on_Hf": 0.62}}, "Si_O_Si_bridges": 43, "oxygens_on_one_Si": 10, "O_O_bonds": 0}, "structure_from_the_learned_potentials": {"cell_angstrom": [10.5, 10.5, 30.0], "elements": "Si Si O O Si O Si O Si Si O O O O O O Si O O Si O O Si O O O O O Si O O O O Si O O Si Si O O Si O Si Si O O Si Si O O O O O O Si O O O O O O O Si O O Si O Si Si O O Si O O O O O O Hf O Hf O O O Hf O O O O O O O Hf O O Hf O O O Hf O Hf Hf Hf Hf O Hf O Hf Hf O Hf O O O O O Hf O O Hf Hf O O Hf Hf O O O O O O O O O Hf Hf O O O Hf O Hf Hf Th O O O O O Th O Th Th O O O O O Sr O O Th Sr Th O", "tags": "0101000011100001110111100100111111100110000111000101011000111001111011102221111221112111112212221111212212212112212121122121211112111222112111121111111111111111111111", "positions_angstrom": [[4.026, 0.804, 6.148], [8.661, 4.844, 10.175], [7.85, 9.579, 5.302], [7.992, 6.276, 9.735], [6.425, 9.243, 6.06], [7.815, 1.216, 8.516], [9.622, 6.257, 5.977], [5.628, 2.714, 8.795], [5.077, 7.513, 11.137], [2.678, 2.548, 10.71], [1.422, 5.564, 11.885], [0.784, 2.546, 5.457], [5.471, 4.987, 5.508], [0.204, 5.222, 5.277], [9.85, 6.064, 7.596], [5.74, 7.658, 9.662], [7.042, 2.275, 9.464], [2.006, 9.929, 9.604], [6.724, 6.075, 7.569], [6.496, 6.341, 9.105], [10.188, 4.651, 9.753], [3.472, 3.864, 10.154], [1.579, 4.258, 12.825], [9.876, 7.841, 5.63], [8.093, 5.905, 5.468], [4.964, 8.928, 11.899], [2.8, 4.302, 5.396], [1.184, 4.244, 7.47], [7.824, 6.47, 12.273], [6.92, 1.746, 10.971], [1.646, 6.142, 9.241], [2.048, 1.944, 9.348], [8.943, 5.349, 16.511], [4.67, 4.001, 9.086], [5.625, 5.131, 9.718], [3.598, 0.368, 7.682], [8.024, 10.09, 8.426], [2.052, 6.544, 10.777], [8.158, 6.391, 13.85], [4.524, 2.376, 5.992], [1.084, 0.961, 5.76], [5.212, 10.276, 5.676], [9.383, 9.387, 5.872], [8.74, 9.415, 11.261], [0.557, 4.057, 14.052], [3.698, 1.651, 11.517], [1.238, 4.073, 5.858], [2.177, 0.593, 8.47], [4.113, 4.438, 7.649], [6.052, 1.035, 13.358], [6.049, 7.687, 5.661], [6.18, 6.594, 12.045], [2.629, 0.649, 5.28], [7.944, 9.43, 9.882], [7.332, 1.374, 12.505], [6.734, 9.429, 7.662], [9.28, 9.691, 7.477], [1.032, 0.646, 7.348], [7.931, 3.611, 9.498], [1.451, 2.958, 11.766], [1.346, 7.938, 11.123], [10.432, 10.447, 5.179], [4.257, 4.004, 6.092], [8.218, 10.462, 12.376], [8.468, 5.056, 11.773], [1.303, 9.539, 11.024], [10.214, 9.911, 10.884], [0.467, 5.274, 8.49], [4.898, 9.035, 13.556], [8.547, 7.946, 11.972], [3.661, 6.729, 11.035], [6.55, 6.152, 5.975], [5.508, 9.785, 24.009], [7.974, 8.366, 22.667], [2.958, 9.908, 24.122], [6.64, 10.073, 20.454], [3.8, 1.611, 18.444], [1.518, 10.088, 20.413], [2.233, 1.189, 17.009], [10.481, 9.936, 24.165], [9.81, 1.362, 23.812], [1.705, 10.154, 12.446], [0.177, 8.3, 22.062], [9.104, 2.65, 19.782], [9.577, 4.699, 23.68], [8.093, 8.111, 16.36], [5.62, 6.619, 18.455], [7.804, 8.108, 18.925], [5.349, 8.391, 21.859], [0.197, 4.678, 21.997], [3.07, 6.566, 24.05], [7.998, 4.514, 22.496], [5.326, 0.961, 19.592], [0.573, 3.025, 23.959], [8.443, 6.391, 24.14], [6.73, 9.97, 22.439], [4.396, 9.421, 19.24], [9.286, 10.324, 20.027], [5.421, 4.803, 21.994], [7.428, 6.481, 17.406], [5.538, 1.309, 22.204], [5.936, 8.242, 19.801], [4.213, 8.248, 23.561], [1.903, 3.021, 22.433], [8.282, 8.347, 14.477], [2.726, 8.275, 22.146], [1.614, 9.971, 22.516], [6.194, 3.682, 17.132], [4.265, 1.062, 23.813], [9.449, 8.333, 20.167], [2.123, 6.284, 17.866], [9.635, 8.041, 23.717], [0.383, 6.451, 24.021], [3.972, 4.475, 19.148], [2.803, 4.813, 22.206], [6.75, 0.929, 18.219], [5.79, 1.752, 24.821], [5.753, 4.887, 19.924], [0.513, 1.012, 18.027], [8.66, 2.971, 24.521], [6.939, 6.34, 22.623], [1.971, 4.754, 19.356], [8.049, 0.881, 23.092], [7.681, 4.854, 19.027], [4.332, 4.949, 23.715], [9.359, 4.68, 20.31], [9.044, 6.519, 20.972], [3.537, 4.959, 16.001], [5.752, 3.73, 14.101], [3.489, 3.026, 23.884], [0.026, 4.952, 18.8], [0.241, 1.232, 22.12], [6.092, 2.858, 19.85], [5.561, 6.778, 23.997], [2.743, 1.157, 22.292], [1.696, 6.475, 22.452], [7.617, 2.731, 18.288], [2.002, 3.459, 17.508], [6.021, 4.304, 24.501], [1.478, 2.981, 20.385], [0.211, 1.222, 19.971], [1.18, 7.053, 15.153], [4.162, 3.54, 17.264], [6.85, 2.819, 23.582], [4.673, 5.687, 14.351], [1.639, 0.975, 15.086], [6.397, 5.934, 15.766], [8.303, 2.425, 13.241], [3.988, 10.19, 14.193], [6.528, 6.561, 20.727], [4.082, 1.946, 13.724], [0.078, 8.257, 18.617], [0.865, 5.262, 16.311], [7.782, 3.944, 15.084], [1.829, 6.492, 20.406], [3.877, 2.078, 15.949], [3.125, 4.196, 13.324], [8.536, 2.411, 16.533], [6.396, 8.835, 14.116], [8.93, 10.157, 17.452], [2.354, 9.634, 16.933], [3.892, 7.786, 13.962], [2.292, 8.361, 18.926], [10.493, 1.374, 13.372], [1.814, 9.122, 14.685], [9.89, 9.503, 14.554]]}, "structure_after_r2SCAN": {"cell_angstrom": [10.5, 10.5, 30.0], "elements": "Si Si O O Si O Si O Si Si O O O O O O Si O O Si O O Si O O O O O Si O O O O Si O O Si Si O O Si O Si Si O O Si Si O O O O O O Si O O O O O O O Si O O Si O Si Si O O Si O O O O O O Hf O Hf O O O Hf O O O O O O O Hf O O Hf O O O Hf O Hf Hf Hf Hf O Hf O Hf Hf O Hf O O O O O Hf O O Hf Hf O O Hf Hf O O O O O O O O O Hf Hf O O O Hf O Hf Hf Th O O O O O Th O Th Th O O O O O Sr O O Th Sr Th O", "tags": "0101000011100001110111100100111111100110000111000101011000111001111011102221111221112111112212221111212212212112212121122121211112111222112111121111111111111111111111", "positions_angstrom": [[4.026, 0.804, 6.148], [8.677, 4.819, 10.162], [7.85, 9.579, 5.302], [8.028, 6.256, 9.713], [6.425, 9.243, 6.06], [7.815, 1.216, 8.516], [9.622, 6.257, 5.977], [5.628, 2.714, 8.795], [5.116, 7.45, 11.148], [2.721, 2.516, 10.707], [1.454, 5.524, 11.9], [0.784, 2.546, 5.457], [5.471, 4.987, 5.508], [0.204, 5.222, 5.277], [9.85, 6.064, 7.596], [5.766, 7.633, 9.671], [7.046, 2.275, 9.465], [2.049, 9.915, 9.589], [6.724, 6.075, 7.569], [6.523, 6.322, 9.111], [10.204, 4.618, 9.74], [3.475, 3.858, 10.146], [1.668, 4.215, 12.832], [9.876, 7.841, 5.63], [8.093, 5.905, 5.468], [5.005, 8.863, 11.905], [2.8, 4.302, 5.396], [1.184, 4.244, 7.47], [7.867, 6.431, 12.287], [6.966, 1.756, 10.977], [1.635, 6.151, 9.259], [2.054, 1.941, 9.345], [9.081, 5.213, 16.521], [4.677, 3.998, 9.088], [5.652, 5.112, 9.717], [3.598, 0.368, 7.682], [8.024, 10.09, 8.426], [2.107, 6.502, 10.796], [8.221, 6.344, 13.852], [4.524, 2.376, 5.992], [1.084, 0.961, 5.76], [5.212, 10.276, 5.676], [9.383, 9.387, 5.872], [8.78, 9.354, 11.213], [0.686, 3.989, 14.087], [3.77, 1.618, 11.472], [1.238, 4.073, 5.858], [2.177, 0.593, 8.47], [4.113, 4.438, 7.649], [6.164, 0.94, 13.338], [6.049, 7.687, 5.661], [6.224, 6.537, 12.051], [2.629, 0.649, 5.28], [7.908, 9.427, 9.877], [7.429, 1.33, 12.483], [6.734, 9.429, 7.662], [9.28, 9.691, 7.477], [1.032, 0.646, 7.348], [7.944, 3.605, 9.46], [1.512, 2.92, 11.78], [1.522, 7.929, 11.206], [10.432, 10.447, 5.179], [4.257, 4.004, 6.092], [8.37, 10.462, 12.316], [8.49, 5.02, 11.756], [1.341, 9.514, 11.009], [10.248, 9.71, 10.709], [0.467, 5.274, 8.49], [4.956, 8.975, 13.561], [8.564, 7.902, 11.948], [3.726, 6.63, 11.027], [6.55, 6.152, 5.975], [5.719, 9.566, 24.027], [8.185, 8.147, 22.684], [3.17, 9.69, 24.14], [6.825, 9.856, 20.458], [4.023, 1.422, 18.398], [1.716, 9.871, 20.424], [2.383, 1.038, 17.037], [10.692, 9.718, 24.183], [10.021, 1.144, 23.83], [1.639, 10.203, 12.421], [0.388, 8.07, 22.078], [9.293, 2.433, 19.795], [9.788, 4.481, 23.698], [8.147, 7.988, 16.379], [5.796, 6.415, 18.485], [8.001, 7.881, 18.964], [5.549, 8.188, 21.88], [0.406, 4.456, 22.003], [3.281, 6.348, 24.068], [8.209, 4.295, 22.514], [5.534, 0.737, 19.564], [0.785, 2.806, 23.977], [8.654, 6.173, 24.158], [6.941, 9.752, 22.457], [4.591, 9.197, 19.214], [9.478, 10.091, 20.101], [5.639, 4.547, 22.015], [7.58, 6.326, 17.429], [5.749, 1.091, 22.222], [6.12, 8.031, 19.833], [4.424, 8.03, 23.579], [2.114, 2.802, 22.451], [8.332, 8.277, 14.511], [2.937, 8.057, 22.164], [1.826, 9.753, 22.534], [6.372, 3.482, 17.124], [4.476, 0.844, 23.831], [9.648, 8.105, 20.203], [2.309, 6.09, 17.915], [9.846, 7.822, 23.735], [0.594, 6.233, 24.039], [4.16, 4.271, 19.146], [3.014, 4.595, 22.224], [6.98, 0.721, 18.212], [6.002, 1.534, 24.839], [5.935, 4.663, 19.946], [0.682, 0.809, 18.074], [8.872, 2.753, 24.539], [7.15, 6.122, 22.641], [2.161, 4.542, 19.41], [8.26, 0.663, 23.109], [7.86, 4.641, 19.049], [4.544, 4.731, 23.733], [9.52, 4.469, 20.348], [9.209, 6.302, 21.047], [3.653, 4.786, 16.01], [5.835, 3.665, 14.08], [3.7, 2.808, 23.902], [0.208, 4.758, 18.863], [0.455, 1.025, 22.142], [6.281, 2.636, 19.842], [5.773, 6.56, 24.015], [2.954, 0.939, 22.31], [1.908, 6.257, 22.47], [7.815, 2.537, 18.293], [2.166, 3.27, 17.549], [6.232, 4.086, 24.519], [1.692, 2.75, 20.401], [0.388, 1.01, 20.014], [1.325, 6.949, 15.221], [4.331, 3.364, 17.253], [7.061, 2.6, 23.6], [4.766, 5.618, 14.383], [1.693, 0.845, 15.158], [6.514, 5.78, 15.795], [8.383, 2.384, 13.239], [4.024, 10.144, 14.129], [6.691, 6.34, 20.753], [4.204, 1.893, 13.693], [0.247, 8.042, 18.627], [1.041, 5.125, 16.367], [7.862, 3.81, 15.126], [2.053, 6.3, 20.425], [3.988, 1.946, 15.907], [3.226, 4.168, 13.286], [8.722, 2.272, 16.523], [6.455, 8.772, 14.121], [9.118, 9.942, 17.514], [2.503, 9.472, 16.912], [3.977, 7.719, 13.996], [2.469, 8.18, 18.902], [10.57, 1.351, 13.49], [1.866, 9.031, 14.695], [9.956, 9.402, 14.604]]}, "run_times": ["melt and quench of 2 cells with the learned potential PET-MAD, 64 runs (166 atoms): 2,112 to 5,669 s each on 4 vCPUs (AMD EPYC, Intel Xeon).", "r²SCAN relaxation, 128 runs (166 atoms): 172 to 1,540 s each on 16 vCPUs (AMD EPYC, Intel Xeon).", "HSE06 single point, 4 runs (166 atoms): 456 to 964 s each on 16 vCPUs (AMD EPYC, Intel Xeon)."]}